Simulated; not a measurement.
{"formula": "GeTe", "space_group": "R3m", "property": "point defect", "of": {"defect": "interstitial Pt"}, "method": {"name": "DD-RSH-CAM supercell at one k-point, with the atoms relaxed from where r²SCAN+rVV10 left them after a search in PBEsol, and corrected for its size, with r²SCAN+rVV10's changes of energy in a larger supercell of 100 atoms", "program": "VASP 6.6.1, with our DFT code for the band gap and the permittivities, and pydefect 0.10.1 for the correction", "known_error": "Only four levels of V to Ni in semiconductors were checked, which were 0.5 eV from measured ones on average and up to 1.2; those tests had no larger supercell, no relaxation in the hybrid and no 4d or 5d guest. This method failed a later check on impurities in Ge, which was that check's only host with a gap under 1 eV. It missed 3 of 7 measured levels, and we allowed at most a fifth. With each missed one put at a band edge, it was off by 30% of the gap on average, and a guess of mid-gap by 38%. That leaves out 23 more, which it hadn't settled or hadn't been run for."}, "notes": ["Charges from +4 to 0 were calculated, in a supercell of 50 atoms whose images lie 10.8 Å apart. There, at one mean-value k-point, away from Γ, VASP relaxed 14 defect structures with PBEsol, and then, with r²SCAN+rVV10, the best at each charge that the defect held. A relaxation stops, often at its first step in the second functional, once it is predicted to gain under 4 meV more in the first or 8 meV in the second, and that gain is counted. One that runs out of steps may have up to 50 meV left. The size correction (after Kumagai and Oba) uses a static permittivity of 39 to 104 by axis.", "Only its likeliest places were calculated, so a lower one may have been missed. Only the nearest neighbours are listed, so longer bonds may be left out.", "Spin–orbit coupling is left out, though it is strong in the 5d shell of Pt, so any level or spin that involves that shell is less sure.", "The remaining notes are on the crystal's structure and ground state.", "A real form can lie above another if it is made at high pressure or temperature. DFT can also misrank two forms, as r²SCAN puts rutile above anatase, and hcp Co above bcc.", "Without spin–orbit coupling, a narrow gap in r²SCAN+rVV10 of a compound of Sb, Te, Hg or Tl can be too wide as well as too narrow."], "caution": "Some of these results are doubtful; see the notes after them.", "values": {"host_band_gap_eV": 0.56, "further_charges_may_be_stable": true}, "structure": {"cell": {"a": 4.172, "c": 10.81}, "sites": [["Ge", "3a", 0, 0, 0], ["Te", "3a", 0, 0, 0.4677]], "relaxed_in": "r²SCAN+rVV10", "starting_structure": "a calculated one from the Materials Project"}, "ground_state": {"method": "r²SCAN+rVV10", "program": "our DFT code", "energy_above_hull_meV_per_atom": 24, "magnetic_order": "none"}, "notes_on_the_results": {"notes": ["VASP then relaxed the perfect cell and five of the defect's structures in DD-RSH-CAM, on the same lattice but without dispersion forces. The perfect cell's atoms moved by up to 0.01 Å, which gained 0.01 eV, and the defect's structures were given the same moves beforehand. The valence-band top is the perfect cell's highest level, moved by r²SCAN's step from its k-point to the true top, and the gap of 0.6 eV is DD-RSH-CAM's by our DFT code. These values leave out spin–orbit coupling, which narrows the ground state's gap by 0.08 eV. DD-RSH-CAM's share of exact exchange falls from 100% at short range to 3% at long range, which is the inverse of the crystal's electronic permittivity, and is half way between at 0.4 Å.", "With r²SCAN+rVV10, VASP also relaxed the states that are stable or nearly so in a larger supercell, of 100 atoms whose images lie 14.0 Å apart, and corrected them likewise. That changed their energies by −0.02 eV at 0. DD-RSH-CAM wasn't run in that cell, and its energies at those charges are given the same changes.", "The defect is neutral at every Fermi level, with no level found in the gap. No positive state was found to be stable in the gap (though the crossing (+2/0) lies only 0.29 eV inside the valence band). No negative state was found to be stable in the gap.", "Counting from the valence-band top, the study from r²SCAN+rVV10's energies, in HSE06's gap of 0.7 eV, has no level in the gap.", "At a charge of 0, it has 3 Ge at 2.45 to 2.92 Å and 2 Te at 2.58 to 2.66 Å.", "At a charge of +2 it can rearrange, but the best such structure that was found misses being stable by 0.58 eV where it comes nearest: it has 3 Ge at 2.48 to 2.74 Å and 3 Te at 2.61 to 2.85 Å.", "In DD-RSH-CAM some of the charge is in a band at a charge of +3, so that state is left out.", "The defect's own relaxation in DD-RSH-CAM gained 0.02 eV at +4, 0.02 eV at +2 and 0.02 eV at 0.", "Where Pt has a partly filled d or f shell, its levels are less sure, since its starting structures and spins come from semilocal functionals, and a hybrid too can misplace such a shell. No run was made at a negative charge, since the search stops where PBEsol shows no level of the defect's own for more electrons, so such a state isn't ruled out.", "These further numbers aren't settled. A state at a charge of +1 isn't counted, since a carrier is held only weakly or loosely, and a distortion that wasn't calculated might trap it. If it is counted, then by DD-RSH-CAM's own states, at +4, +3, +2, +1 and 0, (+1/0) lies 0.06 eV above the valence-band top. The energy of so spread a hole depends on the cell. At its one k-point, the perfect crystal's highest filled level lies 0.41 eV below the valence-band top, and the hole gains up to 0.05 eV by exchange with itself.", "The functionals r²SCAN+rVV10, HSE06 and DD-RSH-CAM agree that this defect stays neutral, with no donor or acceptor level. Further charges may be stable in each. These results aren't independent: each hybrid starts from r²SCAN+rVV10's structures and spins and tries no other charge, and r²SCAN+rVV10 takes HSE06's band edges.", "Across a series of dopants between the atoms in this crystal, r²SCAN+rVV10 and HSE06 agree on the trend of the levels that both give as values. Among 9 dopants, 19 pairs of those levels have the same charges and lie at least 5% of the gap apart in some functional, and both put 19 of these pairs in the same order. That leaves out any level that one of them doesn't settle, on which they may agree less. On whether a dopant can turn positive, negative, both or neither anywhere in the gap, they agree for 14 of the 17 whose stable charges both give. DD-RSH-CAM has too few of those levels to be compared.", "The remaining notes are on the crystal's structure and ground state.", "The crystal lies 24 meV per atom above another structure of this formula, one from Alexandria in space group R-3m, whose strongest bonds, judged by their lengths, form layers."]}, "run_times": {"this_property": ["Our DFT code, r²SCAN DFPT permittivity and Born charges with their ground state (2 atoms, 9×9×9 k-mesh, 18×18×18 k-mesh for the density and further k-points of its own for the field's response): 2.1 min on 4 vCPUs (Intel Xeon 6975P-C).", "Our DFT code, RPA@r²SCAN dielectric matrix at one q-point with its ground state (2 atoms, 2×2×2 k-mesh, 488 empty bands, 150 eV screening cutoff): 3 s on 4 vCPUs (AMD EPYC).", "Our DFT code, DD-RSH-CAM single point (2 atoms, 7×7×7 k-mesh): 14 s on 16 vCPUs (AMD EPYC).", "Our DFT code, DD-RSH-CAM's screened stand-in single point with band energies (2 atoms, 7×7×7 k-mesh, bands at 8 k-points): 44 s on 16 vCPUs (AMD EPYC).", "Our DFT code, r²SCAN single point, 2 runs (2 atoms): 4 s (9×9×9 k-mesh) and 7 s (196 k-points) on 4 vCPUs (Intel Xeon).", "Our DFT code, r²SCAN single point with band energies, 4 runs (2 atoms): from 4 s (432 k-points, bands at 45 k-points) to 12 s (432 k-points, bands at 249 k-points) on 4 vCPUs, summing to 24 s.", "Our DFT code, HSE06 single point with band energies (2 atoms, 7×7×7 k-mesh, bands at 8 k-points): 24 s on 16 vCPUs (AMD EPYC).", "Our DFT code, r²SCAN DFPT Γ-point phonons, permittivity and Born charges with their ground state (2 atoms, 9×9×9 k-mesh, 18×18×18 k-mesh for the density and further k-points of its own for the field's response): 2.0 min on 4 vCPUs (AMD EPYC).", "pydefect, finite-size charge corrections, 21 runs: 2 to 3 s each on 4 vCPUs, summing to 51 s.", "Its runs, timed or not, include those on the perfect crystal, and the semilocal search for the defect's structures."]}}